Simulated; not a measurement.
{"formula": "Ba3Sc2O5Se", "space_group": "P4/mmm", "property": "dielectric response", "method": {"name": "r²SCAN perturbation theory, at 0 K", "program": "dft", "known_error": "In our tests against measurements, in r²SCAN, electronic permittivities under 5, in transition metals' compounds, were typically 10% off (4 crystals), and static ones from 20 to 40 were 16% off (20, mostly measured at room temperature)."}, "notes": ["The indices and the reflectance, at normal incidence, hold well below the gap and above the vibrations, and the polarisability is by Clausius and Mossotti's relation. A single permittivity is a mean over directions, and the single index and the reflectance follow from the mean electronic permittivity. The principal indices are listed lowest first, and the birefringence is their spread.", "Tensors have x along a and y in the plane of a and b, and a Born tensor is that of the atom at its site's listed position, with a row for each direction of the field. An element's sites are numbered in the structure's order.", "The listed frequencies are harmonic, at Γ and transverse, with each degenerate set given once. Stability away from Γ wasn't calculated.", "The remaining notes are on the crystal's structure and ground state.", "The gap in r²SCAN is typically 20 to 30% too narrow, by our tests."], "caution": "Some of these results are doubtful; see the notes after them.", "structure": {"cell": {"a": 4.169, "c": 11.54}, "sites": [["Ba", "1a", 0, 0, 0], ["Ba", "2g", 0, 0, 0.3431], ["Sc", "2h", 0.5, 0.5, 0.1713], ["O", "1c", 0.5, 0.5, 0], ["O", "4i", 0, 0.5, 0.195], ["Se", "1d", 0.5, 0.5, 0.5]], "relaxed_in": "r²SCAN", "starting_structure": "a calculated one, made by putting other elements into a structure from the Materials Project or the Crystallography Open Database and relaxing it with the learned potential PET-OMat"}, "values": {"static_permittivity": 23.2, "electronic_permittivity": 4.61, "ionic_permittivity": 18.6, "refractive_index": 2.15, "principal_refractive_indices": [2.14, 2.14, 2.158], "birefringence": 0.018, "reflectance_below_the_gap": 0.133, "electronic_polarisability_Å3_per_formula_unit": 26.1, "static_permittivity_tensor": [[20.4, 0, 0], [0, 20.4, 0], [0, 0, 28.8]], "electronic_permittivity_tensor": [[4.58, 0, 0], [0, 4.58, 0], [0, 0, 4.66]], "born_charges_e": [{"site": "Ba1", "mean": 2.78, "tensor": [[2.68, 0, 0], [0, 2.68, 0], [0, 0, 2.98]]}, {"site": "Ba2", "mean": 2.57, "tensor": [[2.51, 0, 0], [0, 2.51, 0], [0, 0, 2.7]]}, {"site": "Sc", "mean": 4.04, "tensor": [[4.17, 0, 0], [0, 4.17, 0], [0, 0, 3.79]]}, {"site": "O1", "mean": -2.64, "tensor": [[-1.83, 0, 0], [0, -1.83, 0], [0, 0, -4.24]]}, {"site": "O2", "mean": -2.76, "tensor": [[-3.6, 0, 0], [0, -2.33, 0], [0, 0, -2.34]]}, {"site": "Se", "mean": -2.33, "tensor": [[-2.33, 0, 0], [0, -2.33, 0], [0, 0, -2.34]]}], "infrared_active_frequencies_cm-1": [69, 72, 109, 139, 154, 156, 245, 291, 345, 447, 717], "permittivity_that_each_adds": [6.07, 2.48, 0.25, 0.1, 2.86, 0.68, 0.03, 4.36, 0.99, 0.58, 0.22], "other_optical_frequencies_cm-1": [66, 126, 177, 212, 229, 278, 290, 445, 487], "highest_polar_longitudinal_frequency_cm-1": 778}, "ground_state": {"method": "r²SCAN", "program": "dft", "energy_above_hull_meV_per_atom": 0, "magnetic_order": "none"}, "notes_on_the_results": {"notes": ["The k-mesh may be coarse for the vibrations. It wasn't refined further, since a small error in their forces would change the static permittivity by under 4%.", "Of the 18.6 that the ions add to the mean permittivity, 6.07 comes from the vibration at 69 cm⁻¹ (kinetic energy 60% Se and 37% Ba), 4.36 from that at 291 cm⁻¹ (50% O and 49% Sc) and 2.86 from that at 154 cm⁻¹ (41% O, 31% Ba and 27% Sc). The polar vibrations' mean frequency, weighted by what each adds and taken over inverse squares, is 97 cm⁻¹.", "The lowest optical vibration's kinetic energy is 85% Ba, and the highest one's 89% O and 10% Sc.", "The structure's symmetry forbids piezoelectricity."]}, "run_times": {"this_property": ["r²SCAN DFPT Γ-point phonons, permittivity and Born charges with their ground state (11 atoms, 50 k-points, further k-points of its own for the field's response): 86 s on 4 vCPUs (Intel Xeon Platinum 8259CL)."]}}